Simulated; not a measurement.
{"formula": "SrCu", "space_group": "Pnma", "property": "orbital make-up of the electronic states", "method": {"name": "r²SCAN, with Löwdin's projections of the states", "program": "our DFT code", "known_error": "In our tests on 61 crystals, our DFT code and VASP agreed within 0.05 eV on a centre and 1 point on a share nine times in ten, but another choice of orbitals often changes a share by 10 to 60% of itself, and typically moves a centre by 0.1 eV, or by 0.3 for an early metal's d and 0.7 for a metal's p."}, "notes": ["Our DFT code projects the states on free atoms' orbitals, made orthogonal by Löwdin's method, and our own script averages over energy, so counts and shares are approximate.", "A shell's centre is the mean energy of the middle 80% of its filled states, over all its element's atoms, and its marks are the means around their 10% and 90% points. Its count includes its share of the bonds, so a formally empty shell has one too.", "Energies are from the Fermi level, and states are counted down to −12 eV. A shell may have gaps between its marks, so its centre is a mean and needn't be a level. Weight in a distant band can pull a mark far out, and the centre too.", "Densities of states are of both spins, and are converged to about 5%, except beside narrow peaks and in dips. Those at the Fermi level are averaged over about 0.1 eV, so beside a steep edge they take in its tail.", "The empty d shell of Sr is projected on for the shares, and not for the counts.", "The d shell of Sr is wide enough to take in part of the neighbours' states, so its weight at the Fermi level can be too high."], "caution": "Some of these results are doubtful; see the notes after them.", "values": {"filled_shells": {"Cu 3d": {"electrons_per_atom": 9.9, "centre_eV": -2.89, "lower_mark_eV": -3.4, "upper_mark_eV": -2.3}}, "states_at_the_fermi_level_per_eV_per_atom": 0.54, "mean_states_per_eV_per_atom_in_ranges_from_the_fermi_level": {"−1.5 to 0 eV": 0.4, "−0.3 to 0 eV": 0.5, "0 to 0.3 eV": 0.53, "0 to 1.5 eV": 0.95}, "shares_at_the_fermi_level_percent": {"Sr 4d": 55, "Cu 3d": 5, "the rest": 40}, "states_at_the_fermi_level_per_eV_per_atom_of_its_element": {"Sr 4d": 0.59, "Cu 3d": 0.056}}, "structure": {"cell": {"a": 8.268, "b": 4.383, "c": 6.241}, "sites": [["Sr", "4c", 0.1812, 0.25, 0.1306], ["Cu", "4c", 0.0257, 0.25, 0.587]], "relaxed_in": "r²SCAN", "starting_structure": "a calculated one from the Alexandria database"}, "ground_state": {"method": "r²SCAN", "program": "our DFT code", "energy_above_hull_meV_per_atom": 40, "magnetic_order": "none"}, "notes_on_the_results": {"notes": ["Within 1.5 eV of the Fermi level the density of states, per eV and atom and averaged over about 0.1 eV, is highest (1.37) at +1.35 eV. Within 1.5 eV of the Fermi level it is lowest (0.11) at −1.20 eV.", "The rest of the states lies in shells that aren't named, such as most elements' outer s, or in no orbital, as between the atoms. At the Fermi level it is so large that the named shells are a poor description. Most metals' empty p shells aren't projected on, so their neighbours' counts and shares take in part of that weight.", "The remaining notes are on the crystal's structure and ground state.", "The crystal lies 40 meV per atom above another structure of this formula, one from the Materials Project in space group P6_3/mmc."]}, "run_times": {"this_property": ["Our DFT code, r²SCAN single point with density of states, 2 runs (8 atoms, 240 k-points, 1,320-point k-mesh for the density of states): 29 to 36 s each on 16 vCPUs (Intel Xeon).", "Of these, the runs added for the analysis of the shells (methods run: r²SCAN) used 7.7 vCPU-minutes.", "Of these, the runs added for the analysis of the Fermi level (methods run: r²SCAN) used 9.6 vCPU-minutes.", "A calculation may also rest on runs that weren't added for it."]}}